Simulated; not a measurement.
{"formula": "Y2CoCu", "space_group": "Amm2", "property": "relaxed structure and formation energy", "method": {"name": "r²SCAN", "program": "dft", "known_error": "On magnetic metals in our tests, it missed measured formation enthalpies by 0.08 eV per atom and volumes by 2% on average. Its competing phases and elements may have used any of our builds. Put on one zero, their energies agreed within 0.13 meV per atom in nine of ten, but about one magnetic run in fifty ended in another state."}, "notes": ["A learned potential took the relaxation's first steps, and DFT finished it. No distortion of lower symmetry was looked for, except any that an order of spins or orbitals brings, so the crystal may be unstable against one.", "The hull is built from a list of measured and predicted phases of these elements, in the same method. Most of those were relaxed by a learned potential and then loosely by DFT, which in a few left the potential's cell as it was.", "In our tests the cohesive energies of 22 transition metals missed by 0.4 eV per atom on average, and a compound carries its elements' errors in proportion.", "The states at the Fermi level are averaged over about 0.1 eV.", "A label such as Y1 counts that element's sites, in the structure's order.", "The formation energy is relative to hcp Y (ferromagnetic in r²SCAN, unlike the real metal; the moments lower that metal by about 40 meV per Y atom), ferromagnetic fcc Co (lower in r²SCAN than its usual form) and fcc Cu.", "r²SCAN puts the magnetic metals Cr, Fe and Co too low in energy beside many of their compounds, so one that has been made can seem unstable, most of all where that element is among its competing phases. In our tests, the formation energies of CoSb, Co₂P, Zr₂Co, HfCo₂, FeGe, FeSi and Cr₃Si lay about 0.1 to 0.2 eV per atom above measured ones, but those of Pt's alloys with Cr or Fe (CrPt₃, FePt, FePt₃ and Fe₃Pt) lay about as far below.", "r²SCAN can give a metal moments that are too large, or that the real one lacks, and can choose the wrong order."], "caution": "Some of these results are doubtful; see the notes after them.", "values": {"formation_energy_eV_per_atom": -0.125, "energy_above_hull_meV_per_atom": 54, "cohesive_energy_eV_per_atom": 4.34, "band_gap_eV": 0.0, "states_at_fermi_level_per_eV_per_atom": 0.7, "unenhanced_sommerfeld_coefficient_mJ_per_K2_per_mol_of_atoms": 1.65, "density_g_per_cm3": 5.94, "volume_Å3_per_atom": 20.99, "magnetic_order": "ferromagnetic", "kind_of_order_is_decided_in_this_method": false, "net_moment_μB_per_formula_unit": 0.61, "dimensions_of_bonding": 3, "is_polar": true, "nearest_neighbours_Å": {"Co–Cu": 2.59, "Y–Cu": 2.83, "Y–Co": 2.85}, "neighbours": {"Y1": "3 Co (2 at 2.85 and 1 at 2.98 Å), 4 Cu at 2.98 Å and 8 Y (2 at 3.62, 4 at 3.65 and 2 at 3.74 Å)", "Y2": "3 Cu (2 at 2.83 and 1 at 3.00 Å), 4 Co at 2.97 Å and 8 Y (2 at 3.62, 4 at 3.65 and 2 at 3.74 Å)", "Co": "2 Cu at 2.59 Å and 7 Y (2 at 2.85, 4 at 2.97 and 1 at 2.98 Å)", "Cu": "2 Co at 2.59 Å and 7 Y (2 at 2.83, 4 at 2.98 and 1 at 3.00 Å)"}, "shortest_distances_of_other_pairs_Å": {"Co–Co": 3.74, "Cu–Cu": 3.74}, "lowest_mixture_of_other_formulas": [{"formula": "YCo", "space_group": "R-3m", "share_of_atoms": 0.5, "formation_energy_eV_per_atom": -0.116, "structure_is_from": "the Materials Project"}, {"formula": "YCu", "space_group": "Pnma", "share_of_atoms": 0.5, "formation_energy_eV_per_atom": -0.242, "structure_is_from": "the Materials Project"}], "energy_above_that_mixture_meV_per_atom": 54}, "structure": {"cell": {"a": 4.377, "b": 3.742, "c": 10.253}, "sites": [["Y", "2a", 0, 0, 0], ["Y", "2b", 0.5, 0, 0.2813], ["Co", "2a", 0, 0, 0.7096], ["Cu", "2b", 0.5, 0, 0.5742]], "relaxed_in": "r²SCAN", "before_relaxation": {"source": "a calculated one from the Alexandria database", "space_group": "Amm2", "cell": {"a": 4.137, "b": 3.876, "c": 10.395}, "sites": [["Y", "2a", 0, 0, 0], ["Y", "2b", 0.5, 0, 0.2819], ["Co", "2a", 0, 0, 0.7122], ["Cu", "2b", 0.5, 0, 0.5753]]}}, "notes_on_the_results": {"notes": ["Another state ties with parallel spins, which are shown by convention.", "Another structure of this formula, one built by analogy in space group Fm-3m, lies 1 meV per atom below the crystal, which counts as a tie, and its volume is about 4% smaller.", "The magnetic order is undecided, since the lowest states are too close to rank with confidence."]}, "run_times": {"relaxation_and_ground_state": ["The learned potential PET-OMat, first guess at the structure, which DFT may not use (4 atoms): 10 s on 4 vCPUs (Intel Xeon).", "r²SCAN single point, 9 runs: from 9 s (4 atoms, 120 k-points, spin-polarised) to 37 s (8 atoms, 192 k-points, spin-polarised, light settings) on 4 vCPUs (AMD EPYC), summing to 3.6 min.", "r²SCAN single point, 6 runs (spin-polarised): from 21 s (16 atoms, 96 k-points, light settings) to 2.9 min (16 atoms, 640 k-points) on 16 vCPUs (AMD EPYC), summing to 5.2 min.", "r²SCAN relaxation, 6 runs (spin-polarised): from 10 s (4 atoms, 480 k-points, 2 steps) to 56 s (16 atoms, 120 k-points, 4 steps) on 16 vCPUs (AMD EPYC), summing to 3.2 min.", "r²SCAN single point with band energies (4 atoms, 2,560 k-points, bands at 446 k-points, spin-polarised): 26 s on 16 vCPUs (AMD EPYC).", "Together these used 2.6 vCPU-hours."]}}